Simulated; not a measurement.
{"material": "NiAl(110) on Ga₂O₃(010) (β-gallia structure)", "family": "metal films on ceramics with which they would react", "design": {"metal": "NiAl(110)", "substrate": "Ga2O3(010)"}, "interface": "NiAl(110) on Ga₂O₃(010) (β-gallia structure)", "metal_structure": "caesium chloride", "model": "A clean film on a clean face, at 0 K. It is strained to a common cell with at least six of its atoms to a layer, and never to a smaller one or a multiple of that, even where the two lattices match, so it usually meets the face at many different sites. The work of adhesion is the work to part them, or twice the metal's surface energy if that is less. The contact angle follows from it by the Young–Dupré equation.", "method": "r²SCAN+rVV10 with PAW at 450 eV, in the DFT code. The learned potential PET-MAD searched for the face's reconstruction and the film's placing, and DFT relaxed the lowest that it found, with the ceramic's lower half held and the film's outer layers rigid. There is no dipole correction. Each material's crystal and surface energy, and an insulator's band edges, were calculated once beforehand, and aren't among this design's timed runs.", "check_against_measurements": {"summary": "This method failed its check. On 45 pairs that would react, changes in the work of adhesion were 1.3 J/m² from those of liquid drops, mostly read at second hand, where 0.45 was allowed and predicting none gives 0.94. Under half of the large changes had the right sign. The drops' works were divided by 0.78, for temperature. A real drop lies on the products of its reaction, while this film lies on the unreacted crystal. The angle was not scored, and the height and any barrier are unchecked.", "properties": {}}, "warnings": ["The film is perfectly ordered, and none of its elements is let gather at a face. Its contact angle is only formal."], "work_of_adhesion_J_per_m2": 2.86, "work_to_part_J_per_m2": 2.86, "work_to_part_before_sides_relax_J_per_m2": 4.13, "work_to_part_by_PET_MAD_J_per_m2": 2.41, "given_back_as_sides_relax_J_per_m2": {"film": 0.22, "ceramic": 1.05}, "contact_angle_degrees": 64, "metal_surface_energy_J_per_m2": 2.0, "ceramic_surface_energy_mean_of_both_faces_J_per_m2": 2.01, "first_layer_above_highest_ceramic_atom_angstrom": 1.97, "first_layer_to_nearest_ceramic_atom": {"Al–Ga": {"least_angstrom": 2.61, "mean_angstrom": 2.68, "film_atoms": 6, "film_atoms_near_the_least": 6, "near_means_within_angstrom": 0.35}, "Al–O": {"least_angstrom": 1.78, "mean_angstrom": 1.82, "film_atoms": 6, "film_atoms_near_the_least": 6, "near_means_within_angstrom": 0.35}, "Ni–Ga": {"least_angstrom": 2.33, "mean_angstrom": 2.52, "film_atoms": 6, "film_atoms_near_the_least": 6, "near_means_within_angstrom": 0.35}, "Ni–O": {"least_angstrom": 3.23, "mean_angstrom": 3.27, "film_atoms": 6, "film_atoms_near_the_least": 6, "near_means_within_angstrom": 0.35}}, "in_the_top_angstrom_of_a_cell_of_the_bare_face": "6 O and 4 Ga", "area_angstrom2": 68.7, "film_principal_strains": [0.014, -0.0219], "angle_as_laid_between_film_shortest_in_plane_bond_and_face_shortest_repeat_degrees": 53.7, "k_mesh": [5, 2, 1], "electron_barrier_with_HSE06_edges_eV": 1.11, "ceramic_HSE06_gap_on_its_mesh_eV": 4.26, "barrier_range_over_the_middle_atoms_eV": 0.71, "barrier_definition": "The bulk's HSE06 conduction edge, lined up on the electrostatic potential at the slab's middle atoms, less the slab's r²SCAN+rVV10 Fermi level. The range is the span of those atoms' line-ups. That span is between single sites of a thin, relaxed slab, and isn't the mean's error. In 173 test designs the innermost atoms alone moved the mean by at most about 0.25 eV.", "bulk_HSE06_and_r2SCAN_edges_seconds_on_16_CPUs": 66, "crystals": ["Ga₂O₃ is indexed in C2/m, with a = 12.210 Å, b = 3.032 Å, c = 5.794 Å, β = 103.8°, as DFT relaxed it.", "NiAl is indexed in Pm-3m, with a = 2.857 Å, as DFT relaxed it. It started from the Crystallography Open Database's entry 9008802, which PET-MAD relaxed first."], "structure_relaxed_by_PET_MAD": {"cell_angstrom": [[-1.368, 5.63, 0.0], [-12.202, 0.0, 0.0], [0.0, 0.0, 26.811]], "elements": ["Ga", "Ga", "Ga", "Ga", "O", "O", "O", "O", "O", "O", "Ga", "Ga", "Ga", "Ga", "O", "O", "O", "O", "O", "O", "Ga", "Ga", "Ga", "Ga", "O", "O", "O", "O", "O", "O", "Ga", "Ga", "Ga", "Ga", "O", "O", "O", "O", "O", "O", "Ga", "Ga", "Ga", "Ga", "O", "O", "O", "O", "O", "O", "Ga", "Ga", "Ga", "Ga", "O", "O", "O", "O", "O", "O", "Al", "Al", "Al", "Al", "Al", "Al", "Ni", "Ni", "Ni", "Ni", "Ni", "Ni", "Al", "Al", "Al", "Al", "Al", "Al", "Ni", "Ni", "Ni", "Ni", "Ni", "Ni", "Al", "Al", "Al", "Al", "Al", "Al", "Ni", "Ni", "Ni", "Ni", "Ni", "Ni", "Al", "Al", "Al", "Al", "Al", "Al", "Ni", "Ni", "Ni", "Ni", "Ni", "Ni"], "positions_angstrom": [[-5.7, 4.509, 5.843], [-7.867, 1.117, 5.842], [-2.08, 0.945, 5.85], [-11.49, 4.684, 5.85], [-4.823, 3.044, 5.566], [-8.747, 2.581, 5.566], [-13.172, 4.216, 5.524], [-0.398, 1.412, 5.524], [-9.691, 5.052, 5.501], [-3.879, 0.574, 5.5], [-11.604, 1.645, 7.02], [-1.965, 3.984, 7.02], [-8.916, 3.665, 7.067], [-4.653, 1.963, 7.068], [-10.246, 0.399, 7.186], [-3.324, 5.229, 7.186], [-6.508, 1.296, 7.074], [-7.061, 4.332, 7.073], [-2.647, 2.23, 7.177], [-10.922, 3.399, 7.177], [-6.082, 4.481, 8.649], [-7.489, 1.15, 8.649], [-2.152, 0.874, 8.649], [-11.418, 4.756, 8.649], [-4.843, 3.133, 8.649], [-8.727, 2.498, 8.649], [-1.057, 4.171, 8.649], [-12.513, 1.46, 8.649], [-9.429, 5.008, 8.649], [-4.141, 0.622, 8.649], [-11.46, 1.671, 10.132], [-2.108, 3.96, 10.133], [-8.915, 3.684, 10.14], [-4.654, 1.949, 10.141], [-10.202, 0.34, 10.168], [-3.367, 5.291, 10.167], [-6.488, 1.336, 10.192], [-7.082, 4.297, 10.192], [-2.68, 2.19, 10.18], [-10.89, 3.442, 10.179], [-6.087, 4.504, 11.743], [-7.482, 1.133, 11.744], [-2.182, 0.849, 11.679], [-11.386, 4.782, 11.681], [-4.869, 3.147, 11.667], [-8.698, 2.49, 11.671], [-1.004, 4.209, 11.606], [-12.565, 1.423, 11.604], [-9.423, 4.992, 11.765], [-4.145, 0.643, 11.762], [-11.767, 1.576, 13.21], [-1.8, 4.058, 13.212], [-8.953, 3.622, 13.158], [-4.61, 2.018, 13.155], [-10.261, 0.429, 13.149], [-3.309, 5.204, 13.146], [-6.46, 1.372, 13.237], [-7.098, 4.257, 13.241], [-2.585, 2.284, 13.133], [-10.985, 3.349, 13.127], [-3.406, 5.193, 14.963], [-3.867, 7.922, 15.014], [-7.962, 7.017, 15.013], [-11.525, 6.075, 14.965], [-6.97, 4.248, 15.017], [-12.432, 8.974, 15.008], [-1.09, 4.251, 15.453], [-1.636, 7.013, 15.454], [-5.589, 6.236, 15.477], [-9.34, 5.025, 15.476], [-6.174, 8.764, 15.449], [-10.124, 8.129, 15.45], [-1.363, 5.632, 17.347], [-2.048, 8.448, 17.323], [-5.886, 7.509, 17.386], [-9.734, 6.572, 17.265], [-5.197, 4.692, 17.266], [-10.412, 9.386, 17.387], [-4.32, 9.383, 17.254], [-3.6, 6.571, 17.205], [-7.466, 5.632, 17.222], [-11.33, 4.692, 17.203], [-8.15, 8.447, 17.226], [-11.978, 7.511, 17.256], [-3.282, 5.162, 19.29], [-3.966, 7.977, 19.29], [-7.806, 7.039, 19.29], [-11.645, 6.1, 19.29], [-7.122, 4.224, 19.29], [-12.329, 8.916, 19.29], [-1.021, 4.224, 19.29], [-1.705, 7.039, 19.29], [-5.544, 6.1, 19.29], [-9.384, 5.162, 19.29], [-6.228, 8.916, 19.29], [-10.068, 7.977, 19.29], [-1.363, 5.631, 21.311], [-2.047, 8.446, 21.311], [-5.886, 7.508, 21.311], [-9.726, 6.57, 21.311], [-5.202, 4.693, 21.311], [-10.41, 9.385, 21.311], [-4.308, 9.385, 21.311], [-3.624, 6.57, 21.311], [-7.464, 5.631, 21.311], [-11.303, 4.693, 21.311], [-8.148, 8.446, 21.311], [-11.987, 7.508, 21.311]]}, "structure_relaxed_by_DFT": {"cell_angstrom": [[-1.368, 5.63, 0.0], [-12.202, 0.0, 0.0], [0.0, 0.0, 26.811]], "elements": ["Ga", "Ga", "Ga", "Ga", "O", "O", "O", "O", "O", "O", "Ga", "Ga", "Ga", "Ga", "O", "O", "O", "O", "O", "O", "Ga", "Ga", "Ga", "Ga", "O", "O", "O", "O", "O", "O", "Ga", "Ga", "Ga", "Ga", "O", "O", "O", "O", "O", "O", "Ga", "Ga", "Ga", "Ga", "O", "O", "O", "O", "O", "O", "Ga", "Ga", "Ga", "Ga", "O", "O", "O", "O", "O", "O", "Al", "Al", "Al", "Al", "Al", "Al", "Ni", "Ni", "Ni", "Ni", "Ni", "Ni", "Al", "Al", "Al", "Al", "Al", "Al", "Ni", "Ni", "Ni", "Ni", "Ni", "Ni", "Al", "Al", "Al", "Al", "Al", "Al", "Ni", "Ni", "Ni", "Ni", "Ni", "Ni", "Al", "Al", "Al", "Al", "Al", "Al", "Ni", "Ni", "Ni", "Ni", "Ni", "Ni"], "positions_angstrom": [[-5.7, 4.509, 5.843], [-7.867, 1.117, 5.842], [-2.08, 0.945, 5.85], [-11.49, 4.684, 5.85], [-4.823, 3.044, 5.566], [-8.747, 2.581, 5.566], [-13.172, 4.216, 5.524], [-0.398, 1.412, 5.524], [-9.691, 5.052, 5.501], [-3.879, 0.574, 5.5], [-11.604, 1.645, 7.02], [-1.965, 3.984, 7.02], [-8.916, 3.665, 7.067], [-4.653, 1.963, 7.068], [-10.246, 0.399, 7.186], [-3.324, 5.229, 7.186], [-6.508, 1.296, 7.074], [-7.061, 4.332, 7.073], [-2.647, 2.23, 7.177], [-10.922, 3.399, 7.177], [-6.082, 4.481, 8.649], [-7.489, 1.15, 8.649], [-2.152, 0.874, 8.649], [-11.418, 4.756, 8.649], [-4.843, 3.133, 8.649], [-8.727, 2.498, 8.649], [-1.057, 4.171, 8.649], [-12.513, 1.46, 8.649], [-9.429, 5.008, 8.649], [-4.141, 0.622, 8.649], [-11.456, 1.673, 10.13], [-2.114, 3.958, 10.131], [-8.918, 3.689, 10.144], [-4.652, 1.942, 10.144], [-10.199, 0.343, 10.15], [-3.371, 5.288, 10.15], [-6.489, 1.338, 10.18], [-7.081, 4.293, 10.18], [-2.675, 2.187, 10.155], [-10.894, 3.444, 10.155], [-6.076, 4.499, 11.73], [-7.493, 1.132, 11.731], [-2.184, 0.85, 11.671], [-11.385, 4.782, 11.67], [-4.868, 3.138, 11.652], [-8.701, 2.494, 11.652], [-0.999, 4.219, 11.576], [-12.57, 1.412, 11.576], [-9.422, 4.987, 11.724], [-4.147, 0.644, 11.724], [-11.787, 1.564, 13.194], [-1.781, 4.067, 13.195], [-8.96, 3.628, 13.144], [-4.608, 2.003, 13.144], [-10.255, 0.439, 13.11], [-3.313, 5.192, 13.111], [-6.473, 1.37, 13.216], [-7.095, 4.262, 13.216], [-2.561, 2.284, 13.097], [-11.007, 3.348, 13.097], [-3.419, 5.19, 14.927], [-3.856, 7.917, 14.969], [-7.974, 7.011, 14.991], [-11.515, 6.071, 14.926], [-6.96, 4.25, 14.991], [-12.446, 8.975, 14.969], [-1.106, 4.265, 15.421], [-1.626, 6.996, 15.421], [-5.598, 6.268, 15.421], [-9.337, 4.993, 15.421], [-6.163, 8.748, 15.409], [-10.139, 8.143, 15.409], [-1.365, 5.631, 17.298], [-2.05, 8.446, 17.25], [-5.889, 7.505, 17.339], [-9.736, 6.567, 17.181], [-5.198, 4.694, 17.181], [-10.412, 9.387, 17.339], [-4.321, 9.376, 17.22], [-3.606, 6.574, 17.165], [-7.467, 5.631, 17.18], [-11.328, 4.687, 17.165], [-8.151, 8.446, 17.187], [-11.98, 7.516, 17.22], [-3.285, 5.162, 19.231], [-3.969, 7.977, 19.231], [-7.808, 7.038, 19.231], [-11.648, 6.1, 19.231], [-7.124, 4.223, 19.231], [-12.332, 8.915, 19.231], [-1.023, 4.223, 19.231], [-1.707, 7.038, 19.231], [-5.546, 6.1, 19.231], [-9.386, 5.162, 19.231], [-6.23, 8.915, 19.231], [-10.07, 7.977, 19.231], [-1.365, 5.631, 21.252], [-2.049, 8.446, 21.252], [-5.888, 7.508, 21.252], [-9.728, 6.569, 21.252], [-5.204, 4.692, 21.252], [-10.412, 9.384, 21.252], [-4.311, 9.384, 21.252], [-3.627, 6.569, 21.252], [-7.466, 5.631, 21.252], [-11.306, 4.692, 21.252], [-8.15, 8.446, 21.252], [-11.99, 7.508, 21.252]]}, "notes_on_the_results": {"warnings": ["By PET-MAD's energies of known phases, these two would react, by 0.55 eV an atom. This is their contact before any new phase has grown."]}, "run_times": ["search of a film's placings with PET-MAD (108 atoms): 77 s on 16 vCPUs (Intel Xeon).", "r²SCAN+rVV10 relaxation of a slab, 5 runs (48 to 108 atoms): 67 to 496 s each on 16 vCPUs (AMD EPYC, Intel Xeon).", "r²SCAN+rVV10 levels of a slab (108 atoms): 91 s on 16 vCPUs (Intel Xeon)."]}